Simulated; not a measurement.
{"formula": "Sc5Sn2", "space_group": "C2/c", "property": "orbital make-up of the electronic states", "method": {"name": "r²SCAN, with Löwdin's projections of the states", "program": "our DFT code", "known_error": "In our tests on 61 crystals, our DFT code and VASP agreed within 0.05 eV on a centre and 1 point on a share nine times in ten, but another choice of orbitals often changes a share by 10 to 60% of itself, and typically moves a centre by 0.1 eV, or by 0.3 for an early metal's d and 0.7 for a metal's p."}, "notes": ["Our DFT code projects the states on free atoms' orbitals, made orthogonal by Löwdin's method, and our own script averages over energy, so counts and shares are approximate.", "A shell's centre is the mean energy of the middle 80% of its filled states, over all its element's atoms, and its marks are the means around their 10% and 90% points. Its count includes its share of the bonds, so a formally empty shell has one too.", "Energies are from the Fermi level, and states are counted down to −17 eV. A shell may have gaps between its marks, so its centre is a mean and needn't be a level. Weight in a distant band can pull a mark far out, and the centre too.", "Densities of states are of both spins, and are converged to about 5%, except beside narrow peaks and in dips. Those at the Fermi level are averaged over about 0.1 eV, so beside a steep edge they take in its tail.", "The rest of the states lies in shells that aren't named, such as most elements' outer s, or in no orbital, as between the atoms. Most metals' empty p shells aren't projected on, so their neighbours' counts and shares take in part of that weight.", "The d shell of Sc is wide enough to take in part of the neighbours' states, so its weight in the filled states and at the Fermi level can be too high.", "These states are calculated without spin–orbit coupling, which would split Sn 5p."], "caution": "The crystal's structure or ground state is in some doubt; see the notes after the results.", "values": {"filled_shells": {"Sc 3d": {"electrons_per_atom": 1.9, "centre_eV": -1.21, "lower_mark_eV": -3.8, "upper_mark_eV": -0.2}, "Sn 5s": {"electrons_per_atom": 1.4, "centre_eV": -7.84, "lower_mark_eV": -8.8, "upper_mark_eV": -5.2}, "Sn 5p": {"electrons_per_atom": 3.3, "centre_eV": -2.62, "lower_mark_eV": -4.1, "upper_mark_eV": -1.1}}, "states_at_the_fermi_level_per_eV_per_atom": 0.82, "mean_states_per_eV_per_atom_in_ranges_from_the_fermi_level": {"−1.5 to 0 eV": 0.81, "−0.3 to 0 eV": 0.88, "0 to 0.3 eV": 0.82, "0 to 1.5 eV": 1.14}, "shares_at_the_fermi_level_percent": {"Sc 3d": 82, "Sn 5p": 7, "the rest": 10}, "states_at_the_fermi_level_per_eV_per_atom_of_its_element": {"Sc 3d": 0.94, "Sn 5s": 0.012, "Sn 5p": 0.2}}, "structure": {"cell": {"a": 14.782, "b": 5.438, "c": 8.172, "beta": 96.24}, "sites": [["Sc", "4e", 0, 0.2359, 0.25], ["Sc", "8f", 0.1296, 0.1888, 0.9563], ["Sc", "8f", 0.2164, 0.351, 0.3147], ["Sn", "8f", 0.088, 0.3062, 0.5979]], "relaxed_in": "r²SCAN", "starting_structure": "a calculated one from the Alexandria database"}, "ground_state": {"method": "r²SCAN", "program": "our DFT code", "energy_above_hull_meV_per_atom": 121, "magnetic_order": "ferromagnetic", "kind_of_order_is_decided_in_this_method": false}, "notes_on_the_results": {"notes": ["Within 1.5 eV of the Fermi level the density of states, per eV and atom and averaged over about 0.1 eV, is highest (1.48) at +1.00 eV. Within 1.5 eV of the Fermi level it is lowest (0.64) at −1.20 eV.", "The remaining notes are on the crystal's structure and ground state.", "The magnetic order is undecided, since the lowest states are too close to rank with confidence. DFT often gives a metal weak moments that the real one lacks, so this one's may not be real."]}, "run_times": {"this_property": ["Our DFT code, r²SCAN single point with density of states (14 atoms, 245 k-points, 1,352-point k-mesh for the density of states, spin-polarised): 4.8 min on 16 vCPUs (Intel Xeon)."]}}